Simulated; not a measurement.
{"formula": "TiTaFeRu", "space_group": "F-43m", "property": "altermagnetism and spin splitting", "method": {"name": "r²SCAN", "program": "dft", "known_error": "Its classing of a given order agreed with a second analysis for all 137 antiferromagnets in our tests, so it is as sure as the calculated order and structure."}, "notes": ["The values leave out spin–orbit coupling.", "The remaining notes are on the crystal's structure and ground state.", "r²SCAN puts the magnetic metals Cr, Fe and Co too low in energy beside many of their compounds, so one that has been made can seem unstable, most of all where that element is among its competing phases.", "r²SCAN can give a metal moments that are too large, or that the real one lacks, and can choose the wrong order."], "structure": {"cell": {"a": 6.155}, "sites": [["Ti", "4a", 0, 0, 0], ["Ta", "4b", 0.5, 0.5, 0.5], ["Fe", "4c", 0.25, 0.25, 0.25], ["Ru", "4d", 0.75, 0.75, 0.75]], "relaxed_in": "r²SCAN", "starting_structure": "a calculated one from the Alexandria database"}, "values": {"is_altermagnet": false, "largest_spin_moment_within_a_sphere_μB": 1.71}, "ground_state": {"method": "r²SCAN", "program": "dft", "energy_above_hull_meV_per_atom": 82, "magnetic_order": "antiferromagnetic"}, "notes_on_the_results": {"notes": ["In the calculated order, spins are opposed in 2/3 of the Fe–Fe pairs at 4.35 Å and in none at 6.16 Å. The real crystal's pattern can be another.", "It isn't an altermagnet, since a translation takes one spin's atoms to the other's, which makes the two spins' bands the same at every k-point. None of the orders that were searched is one."]}}